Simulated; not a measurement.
{"formula": "Cu2InCrO4", "space_group": "P-3m1", "property": "orbital make-up of the electronic states", "method": {"name": "r²SCAN+U (U = 1 eV on Cr), with Löwdin's projections of the states", "program": "our DFT code", "known_error": "In our tests on eleven compounds of Cr to Ni, VASP's U, which acts on other orbitals than our DFT code's, gave the d states 1 to 9 points more of the valence edge, in one made the lowest empty state another band's, and moved the d states' centre up by up to 0.4 eV and the anion's p down by up to 0.6 in the five where those were compared, while another choice of orbitals often changes a share by 10 to 60% of itself."}, "notes": ["Our DFT code projects the states on free atoms' orbitals, made orthogonal by Löwdin's method, and our own script averages over energy, so counts and shares are approximate.", "A shell's centre is the mean energy of the middle 80% of its filled states, over all its element's atoms, and its marks are the means around their 10% and 90% points. Its count includes its share of the bonds, so a formally empty shell has one too.", "What a shell has below the lowest energy that is counted, as in the 2s bands of N, O and F, is left out, so its count can be short.", "Energies are from the valence-band top, and states are counted down to −12 eV, or −17 for In 5s. A shell may have gaps between its marks, so its centre is a mean and needn't be a level. Weight in a distant band can pull a mark far out, and the centre too.", "The U lowers the filled states of the shell that it acts on and raises the empty ones, so these figures depend on its size.", "The shares of the highest filled and the lowest empty state are means over any states that are degenerate with them. Those within 0.3 eV can differ, since a flatter band nearby can outweigh that state.", "The rest of the states lies in shells that aren't named, such as most elements' outer s, or in no orbital, as between the atoms. Most metals' empty p shells aren't projected on, so their neighbours' counts and shares take in part of that weight.", "These states are calculated without spin–orbit coupling, which would split In 5p.", "The remaining notes are on the crystal's structure and ground state.", "r²SCAN binds monovalent Cu in oxides too weakly against divalent Cu and the metal, by about 0.1 eV for each Cu atom in our test against measurement. So it makes Cu₂O unstable against CuO and Cu, though the real one is stable.", "In our tests on oxides, the gap in r²SCAN with a U missed measured ones by 0.5 eV on average, and was about as often too wide as too narrow.", "r²SCAN+U can choose the wrong magnetic order, or give one to a crystal that really has none."], "caution": "The crystal's structure or ground state is in some doubt; see the notes after the results.", "structure": {"cell": {"a": 3.148, "c": 11.464}, "sites": [["Cu", "2d", "1/3", "2/3", 0.2597], ["In", "1a", 0, 0, 0], ["Cr", "1b", 0, 0, 0.5], ["O", "2d", "1/3", "2/3", 0.0993], ["O", "2d", "1/3", "2/3", 0.4186]], "relaxed_in": "r²SCAN+U (U = 1 eV on Cr)", "starting_structure": "a calculated one from the Open Quantum Materials Database"}, "values": {"filled_shells": {"Cu 3d": {"electrons_per_atom": 9.6, "centre_eV": -1.42, "lower_mark_eV": -3.4, "upper_mark_eV": -0.7}, "In 5s": {"electrons_per_atom": 0.5, "centre_eV": -6.9, "lower_mark_eV": -7.4, "upper_mark_eV": -3.6}, "In 5p": {"electrons_per_atom": 0.7, "centre_eV": -5.21, "lower_mark_eV": -7.0, "upper_mark_eV": -2.4}, "Cr 3d": {"electrons_per_atom": 4.1, "centre_eV": -2.96, "lower_mark_eV": -6.1, "upper_mark_eV": -1.2}, "O 2p": {"electrons_per_atom": 5.0, "centre_eV": -4.64, "lower_mark_eV": -6.7, "upper_mark_eV": -2.1}}, "shares_within_0.3_eV_of_the_valence_band_top_percent": {"Cu 3d": 71, "O 2p": 13, "Cr 3d": 2, "the rest": 14}, "shares_within_0.3_eV_of_the_conduction_band_bottom_percent": {"In 5s": 32, "Cu 3d": 18, "O 2p": 11, "In 5p": 2, "Cr 3d": 1, "the rest": 36}, "shares_of_the_highest_filled_state_percent": {"Cu 3d": 66, "O 2p": 16, "Cr 3d": 5, "the rest": 14}, "shares_of_the_lowest_empty_state_percent": {"In 5s": 33, "Cu 3d": 20, "O 2p": 5, "Cr 3d": 2, "the rest": 39}, "other_spins_edge_below_the_valence_band_top_eV": 0.08, "other_spins_edge_above_the_conduction_band_bottom_eV": 0.14, "top_and_bottom_have_opposite_spins": true}, "ground_state": {"method": "r²SCAN+U", "program": "our DFT code", "energy_above_hull_meV_per_atom": 56, "magnetic_order": "ferromagnetic", "kind_of_order_is_decided_in_this_method": false}, "notes_on_the_results": {"notes": ["The remaining notes are on the crystal's structure and ground state.", "The magnetic order is undecided, since the lowest states are too close to rank with confidence.", "The gap depends on the order: in r²SCAN+U and on the same k-points, another state, with opposed spins and no net moment, has a gap that is 0.09 eV wider."]}, "run_times": {"this_property": ["Our DFT code, r²SCAN+U single point with density of states (8 atoms, 243 k-points, 2,000-point k-mesh for the density of states, spin-polarised): 14 s on 16 vCPUs (AMD EPYC)."]}}